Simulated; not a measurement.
{"formula": "Y2AgZn3Ga4", "space_group": "P-4m2", "property": "Bader charges", "method": {"name": "r²SCAN, with Bader's analysis of the density", "program": "our DFT code", "known_error": "In our tests on over 100 crystals, our DFT code's and VASP's mean charges of an element differed by 0.01 e in the median, and by about 0.3 e at most, in perchlorates, where our DFT code's match a calculation with all the electrons."}, "notes": ["Sites are numbered by element in the order of the structure's list, and are given only where an element's atoms differ by 0.05 e or more.", "A Bader charge is not an oxidation state: in a salt it's usually smaller, and in an alloy it also counts how the atoms share the space.", "Our own script averages the atoms' charges, and gives any maximum of the density on a bond between two like atoms of a non-metal or metalloid to those atoms.", "Electrons between the atoms, as in an electride, count as an atom's unless the density has a maximum there."], "values": {"mean_charges_e": {"Y": 1.67, "Ag": -0.62, "Zn": -0.36, "Ga": -0.41}, "charges_of_unlike_sites_e": {"Zn1": -0.07, "Zn2": -0.51, "Ga1": -0.31, "Ga2": -0.31, "Ga3": -0.51}, "mean_basin_volumes_Å3": {"Y": 16.8, "Ag": 20.9, "Zn": 17.2, "Ga": 19.3}}, "structure": {"cell": {"a": 4.127, "c": 10.766}, "sites": [["Y", "2g", 0, 0.5, 0.2531], ["Ag", "1a", 0, 0, 0], ["Zn", "1b", 0.5, 0.5, 0], ["Zn", "2g", 0, 0.5, 0.6372], ["Ga", "1c", 0.5, 0.5, 0.5], ["Ga", "1d", 0, 0, 0.5], ["Ga", "2g", 0, 0.5, 0.8586]], "relaxed_in": "r²SCAN", "starting_structure": "a calculated one from the Alexandria database"}, "ground_state": {"method": "r²SCAN", "program": "our DFT code", "energy_above_hull_meV_per_atom": 42, "magnetic_order": "none"}, "run_times": {"this_property": ["Our DFT code, r²SCAN single point with Bader charges (10 atoms, 486 k-points): 45 s on 4 vCPUs (AMD EPYC)."]}}